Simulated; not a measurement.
{"formula": "Sc11Ni4In9", "space_group": "Cmmm", "property": "electric field gradients and quadrupole couplings", "method": {"name": "r²SCAN", "program": "our DFT code", "known_error": "In our tests on 74 crystals, none a known magnet or with a U, 83 quadrupole couplings lay typically 10% from the measured ones, but small ones can be far off, and in four salts with nearly degenerate d orbitals Fe's Mössbauer splittings were mostly 1.6 to 3 times too large."}, "notes": ["The gradients are for atoms at rest. Vzz is the tensor's principal value of largest size. A coupling is the size of eQVzz/h, for the isotope's tabulated quadrupole moment Q (Stone, IAEA, INDC(NDS)-0833, 2021). A site's number counts its element's sites in the structure's order.", "Spin–orbit coupling is left out, which can move the gradients at and beside In. In our tests it moved some heavy elements' by next to nothing, and Bi's in Bi₂Se₃ by over half.", "The gradient at Ni is less sure than the known error says. In our repeats of gradients over 0.3 × 10²¹ V/m² that passed our other checks, our DFT code's and VASP's sizes differed by over a quarter at 17 of 48 sites of Ni and 12 of 44 of Ir, against 4% of all others.", "The gradients are those of the magnetic state, whose order, uneven filling of the orbitals or slight distortion can give a site a gradient or an asymmetry that the structure's symmetry forbids. Where it makes a site's atoms differ, the largest is given. An NQR line leaves out the hyperfine field of that order, which would split it."], "caution": "Some of these results are doubtful; see the notes after them.", "structure": {"cell": {"a": 13.797, "b": 20.658, "c": 3.368}, "sites": [["Sc", "2a", 0, 0, 0], ["Sc", "4g", 0.3125, 0, 0], ["Sc", "4i", 0, 0.1578, 0], ["Sc", "4i", 0, 0.3736, 0], ["Sc", "8p", 0.2489, 0.1686, 0], ["Ni", "8q", 0.1504, 0.3989, 0.5], ["In", "2c", 0.5, 0, 0.5], ["In", "8q", 0.1073, 0.2611, 0.5], ["In", "8q", 0.1477, 0.0723, 0.5]], "relaxed_in": "r²SCAN", "starting_structure": "a calculated one from the Alexandria database"}, "values": {"sites": {"Sc1": {"Vzz_1e21_V_per_m2": -1.3, "asymmetry": 0.27, "isotope": "45Sc", "quadrupole_coupling_size_MHz": 6.92, "highest_NQR_line_MHz": 1.47}, "Sc2": {"Vzz_1e21_V_per_m2": 3.27, "asymmetry": 0.63, "isotope": "45Sc", "quadrupole_coupling_size_MHz": 17.4, "highest_NQR_line_MHz": 3.58}, "Sc3": {"Vzz_1e21_V_per_m2": -0.71, "asymmetry": 0.42, "isotope": "45Sc", "quadrupole_coupling_size_MHz": 3.78, "highest_NQR_line_MHz": 0.796}, "Sc4": {"Vzz_1e21_V_per_m2": 3.47, "asymmetry": 0.64, "isotope": "45Sc", "quadrupole_coupling_size_MHz": 18.4, "highest_NQR_line_MHz": 3.78}, "Sc5": {"Vzz_1e21_V_per_m2": 1.08, "asymmetry": 0.06, "isotope": "45Sc", "quadrupole_coupling_size_MHz": 5.75, "highest_NQR_line_MHz": 1.23}, "Ni": {"Vzz_1e21_V_per_m2": 3.55, "asymmetry": 0.95, "isotope": "61Ni", "quadrupole_coupling_size_MHz": 13.9, "highest_NQR_line_MHz": 7.92}, "In1": {"Vzz_1e21_V_per_m2": 9.26, "asymmetry": 0.09, "Vzz_axis": "along c", "isotope": "115In", "quadrupole_coupling_size_MHz": 173, "highest_NQR_line_MHz": 28.8}, "In2": {"Vzz_1e21_V_per_m2": -7.69, "asymmetry": 0.65, "Vzz_axis": "at 16° to its shortest bond (to Ni)", "isotope": "115In", "quadrupole_coupling_size_MHz": 144, "highest_NQR_line_MHz": 23.1}, "In3": {"Vzz_1e21_V_per_m2": -9.14, "asymmetry": 0.49, "Vzz_axis": "towards a neighbouring Ni", "isotope": "115In", "quadrupole_coupling_size_MHz": 171, "highest_NQR_line_MHz": 27.9}}}, "ground_state": {"method": "r²SCAN", "program": "our DFT code", "energy_above_hull_meV_per_atom": 2, "magnetic_order": "ferromagnetic", "kind_of_order_is_decided_in_this_method": false}, "notes_on_the_results": {"notes": ["By Löwdin's projections, In1's p orbital along the axis of Vzz holds 0.77 electrons, and the two across it 1.01 each on average; In2's p orbital along the axis of Vzz holds 0.96 electrons, and the two across it 0.83 each on average; In3's p orbital along the axis of Vzz holds 0.98 electrons, and the two across it 0.83 each on average. These counts move charge from anions to cations, so they compare only between sites with like neighbours, and to about 0.03 electron. In our tests such counts followed large changes of a gradient, but not always those of about 10%.", "At Sc1, Sc2, Sc3, Sc4, Sc5 and Ni, a coarser mesh of k-points may change the gradient by up to a quarter, or by 0.04 × 10²¹ V/m² where it is small.", "Where the asymmetry is near 1, Vzz's sign and axis say little.", "The remaining notes are on the crystal's structure and ground state.", "The magnetic order is undecided, since the lowest states are too close to rank with confidence. DFT often gives a metal weak moments that the real one lacks, so this one's may not be real."]}, "run_times": {"this_property": ["Our DFT code, r²SCAN single point with electric field gradients, 2 runs (24 atoms, spin-polarised): 92 s (192 k-points) and 5.3 min (475 k-points) on 16 vCPUs (AMD EPYC).", "Our DFT code, r²SCAN single point (24 atoms, 192 k-points, spin-polarised): 3.9 min on 16 vCPUs (Intel Xeon).", "Together these used 2.9 vCPU-hours."]}}